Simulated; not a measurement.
{"formula": "In6TeO12", "space_group": "R-3", "property": "refractive index and optical absorption", "method": {"name": "r²SCAN by independent particles, moved to HSE06's gap, without excitons, local fields, phonons or spin–orbit coupling", "program": "dft", "known_error": "In our tests on 54 crystals with direct gaps over 1.2 eV, it missed the refractive index measured below the gap by 3% on average, while Abbe numbers were about a quarter too high, and absorption near the edge was often only half the measured."}, "notes": ["If p, d or f levels of Te form a band edge, spin–orbit coupling mixes them, which can brighten a weak or forbidden transition, though not one that parity forbids, and can shrink the spread between polarisations.", "The onsets share the error of HSE06's gap. In our tests on 31 oxides and halides of Zn, Cd, Ga, In, Ge, Sn or Sb, HSE06's gap was nearly always narrower than the measured one, by 0.55 eV on average.", "The remaining notes are on the crystal's structure and ground state.", "The gap of an oxide of Zn, Cd, In or tetravalent Sn in r²SCAN is often half the real one."], "structure": {"cell": {"a": 9.48, "c": 9.016}, "sites": [["In", "18f", 0.0361, 0.2507, 0.6447], ["Te", "3a", 0, 0, 0], ["O", "18f", 0.0221, 0.2207, 0.3963], ["O", "18f", 0.0272, 0.1839, 0.8842]], "relaxed_in": "r²SCAN", "starting_structure": "a calculated one from the Materials Project"}, "values": {"refractive_index_at_long_wavelengths": 2.0, "electronic_permittivity": 3.98, "refractive_index_at_589_nm": 2.05, "refractive_index_at_589_nm_by_polarisation": {"across c": 2.05, "along c": 2.04}, "birefringence_at_long_wavelengths": 0.019, "birefringence_at_589_nm": 0.018, "abbe_number": 24, "onset_of_direct_absorption_at_1_per_μm_eV": 3.5, "onset_above_band_gap_eV": 0.63, "onset_of_direct_absorption_at_10_per_μm_eV": 4.21, "direct_absorption_at_589_nm_per_μm": 0, "efficiency_of_an_ideal_solar_cell_0.5_μm_thick_by_direct_absorption_percent": 2.7}, "ground_state": {"method": "r²SCAN", "program": "dft", "energy_above_hull_meV_per_atom": 4, "magnetic_order": "none"}, "notes_on_the_results": {"notes": ["Every transition is moved up by 0.96 eV, which makes the least direct gap 2.87 eV, as in HSE06. That is also its band gap.", "The transition across r²SCAN's least direct gap, at Γ, is weak: its Kane energy 2|p|²/m is 0.50 eV, as a mean over polarisations (0.00 across c and 1.5 along c). The first transition at that point whose mean Kane energy is 1 eV or more lies 0.73 eV higher.", "Direct absorption that is under 1 per μm, but can still matter in a thick piece, begins at the least direct gap of 2.87 eV.", "Some polarisation reaches 1 per μm at 3.01 eV, and at 3.62 eV all of them do, a spread of 0.60 eV. By axis, it is first reached at 3.62 eV across c and 3.01 eV along c.", "Sunlight (AM1.5G) offers 2.6 mA/cm² above the band gap of 2.87 eV, of which a film 500 nm thick on a mirror, with no reflection at its front, absorbs 1.1. With only the radiative loss of a perfect absorber with that gap, a film's efficiency would be 2.7%."]}, "run_times": {"this_property": ["HSE06 single point with band energies (19 atoms, 54 k-points, bands at 2 k-points): 75 s on 16 vCPUs (Intel Xeon).", "r²SCAN single point with independent-particle optics, 2 runs (19 atoms, 81 k-points): 9 s (1 k-point for the optics, 27 empty bands) and 12 min (53 empty bands) on 4 vCPUs.", "Together these used 69 vCPU-minutes."]}}